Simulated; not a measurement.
{"formula": "YPd5Al2", "space_group": "I4/mmm", "property": "dilute substitutional solute", "of": {"solute": "Sn"}, "method": {"name": "r²SCAN supercell, relaxed in a fixed cell and corrected for its strain", "program": "dft", "known_error": "In pure non-magnetic metals, plain r²SCAN missed 22 measured heats of solution by 0.13 eV on average and up to 0.5, 32 changes of volume by 0.6 Å³ and up to 3.8, with transition metals' the worst, and 18 bindings with a vacancy by 0.07 eV and up to 0.2, and all three heats at saturation were 0.3 to 0.7 eV too high; no compound was checked."}, "notes": ["One atom of Sn took the place of one of Y or Pd or Al in a supercell of 72 atoms that repeats every 11.5 Å, and the atoms were relaxed in the fixed cell. Each of four unlike sites was calculated.", "An element's sites are numbered in the order in which the structure lists them."], "structure": {"cell": {"a": 4.111, "c": 14.871}, "sites": [["Y", "2a", 0, 0, 0], ["Pd", "2b", 0, 0, 0.5], ["Pd", "8g", 0, 0.5, 0.1448], ["Al", "4e", 0, 0, 0.2533]], "relaxed_in": "r²SCAN", "starting_structure": "a calculated one from the Materials Project"}, "values": {"replaces": "Y", "heat_of_solution_from_its_element_eV": -0.31, "chemical_potential_of_the_replaced_atom_for_that_heat_from_its_element_eV": -2.23, "heat_of_solution_at_saturation_eV": 0.27, "change_of_volume_Å3_per_solute_atom": -4.4}, "ground_state": {"method": "r²SCAN", "program": "dft", "energy_above_hull_meV_per_atom": 0, "magnetic_order": "none"}, "notes_on_the_results": {"notes": ["Its heat of solution on Y is −0.31 eV, counted from grey Sn (space group Fd-3m), so dissolving it gives off heat. That is for the growth of the host that favours the solute most, with a chemical potential, counted from the element at 0 K, of −2.23 eV for Y, in equilibrium with solid Pd₂Al from the Materials Project and solid Y₈Pd₂₄Al (structure by analogy). The heat would be −0.05 eV on Pd1, −0.04 eV on Al and 1.01 eV on Pd2, in the growth that favours each. So those differences needn't be site preferences. The Sn prefers the site of Y to that of Al by 0.27 eV where the host is grown poorest in Y or Al, and the site of Pd1 to that of Al by 0.66 eV where it is poorest in Pd. At saturation the heat on Y is 0.27 eV, with chemical potentials, counted from the elements at 0 K, of −0.50 eV for Sn and −2.16 eV for Y, in equilibrium with solid Pd₂Al from the Materials Project, solid Pd₆AlSn₂ from Alexandria and solid Y₁₃Pd₄₀Sn₃₁ from the Materials Project. That heat depends on how stable solid Pd₆AlSn₂ really is, for which only a predicted structure was used. The higher the heat at saturation, the less dissolves. r²SCAN puts grey tin about 0.1 eV too low beside the metal, which raises a heat that is counted from it.", "With the Sn on Y, relaxing moves the nearest atoms: 12 Pd by 0.04 Å inwards. The Sn stays on the site, and as nearest neighbours has 12 Pd at 2.86 to 2.95 Å. By the cell's stress and the host's bulk modulus, each atom of Sn would shrink the crystal by 4.4 Å³, or 28% of a mean atom's volume. This state has no moments, and no run started with one on the solute.", "On Pd1 the Sn would change the volume by +8.3 Å³, and has 8 Pd at 2.95 Å and 4 Y at 3.09 Å. On Al it would change the volume by +8.1 Å³, and has 8 Pd at 2.63 to 2.69 Å and 4 Al at 2.95 Å. On Pd2 it would change the volume by +10.4 Å³, and has 6 Pd at 2.81 to 2.84 Å, 4 Al at 2.85 to 2.89 Å and 2 Y at 3.04 Å.", "No site between the atoms was calculated. Each cell was relaxed again after the Sn had been pushed 0.3 Å off its place, so that no symmetry could hold it. That gained no more than 0.02 eV. A lower form may still have been missed. Zero-point motion and the entropy of vibrations are left out."]}, "run_times": {"this_property": ["Choice of a supercell: 2 s on 16 vCPUs (Intel Xeon).", "r²SCAN single point, 3 runs (8 atoms, 1,125 k-points): 14 to 25 s each on 4 vCPUs, summing to 55 s.", "r²SCAN single point, 8 runs (72 atoms): from 25 s (16 k-points, spin-polarised) to 3.2 min (5×5×5 k-mesh) on 16 vCPUs (AMD EPYC), summing to 9.8 min.", "r²SCAN relaxation in a fixed cell, 12 runs (72 atoms, 16 k-points): from 26 s to 1.8 min (both of those: 5 steps) on 16 vCPUs, summing to 11 min.", "Together these used 5.7 vCPU-hours.", "Its runs, timed or not, include those on the perfect crystal, but not any shared ones behind its elements' energies and its competing phases."]}}